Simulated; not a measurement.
{"formula": "Mg2Rh4Si3", "space_group": "Cmce", "property": "relaxed structure and formation energy", "method": {"name": "r²SCAN", "program": "dft", "known_error": "On alloys and other crystals with few anions or none in our tests, it missed measured formation enthalpies by 0.05 eV per atom and volumes by 1.5% on average. Its competing phases and elements may have used any of our builds. Put on one zero, their energies agreed within 0.13 meV per atom in nine of ten, but about one magnetic run in fifty ended in another state."}, "notes": ["A learned potential took the relaxation's first steps, and DFT finished it. No distortion of lower symmetry was looked for, except any that an order of spins or orbitals brings, so the crystal may be unstable against one.", "The hull is built from a list of measured and predicted phases of these elements, in the same method. Most of those were relaxed by a learned potential and then loosely by DFT, which in a few left the potential's cell as it was.", "In our tests the cohesive energies of 22 transition metals missed by 0.4 eV per atom on average, and a compound carries its elements' errors in proportion.", "The states at the Fermi level are averaged over about 0.1 eV.", "A label such as Rh1 counts that element's sites, in the structure's order.", "The formation energy is relative to hcp Mg, fcc Rh and diamond Si.", "Our list of phases has no other structure of this formula, so none was compared."], "values": {"formation_energy_eV_per_atom": -0.752, "energy_above_hull_meV_per_atom": 42, "cohesive_energy_eV_per_atom": 5.11, "band_gap_eV": 0.0, "states_at_fermi_level_per_eV_per_atom": 0.4, "unenhanced_sommerfeld_coefficient_mJ_per_K2_per_mol_of_atoms": 0.94, "density_g_per_cm3": 6.87, "volume_Å3_per_atom": 14.62, "magnetic_order": "none", "dimensions_of_bonding": 3, "is_polar": false, "nearest_neighbours_Å": {"Rh–Si": 2.32, "Mg–Rh": 2.77}, "neighbours": {"Mg": "8 Rh at 2.77 to 3.00 Å, 6 Si (2 at 2.92 and 4 at 3.15 Å) and 1 Mg at 3.06 Å [1 more Si at 3.31 Å]", "Rh1": "3 Si (1 at 2.32 and 2 at 2.36 Å), 4 Rh (2 at 2.75 and 2 at 2.95 Å) and 4 Mg (2 at 2.77 and 2 at 2.86 Å)", "Rh2": "5 Si (2 at 2.42, 1 at 2.46 and 2 at 2.49 Å), 4 Mg (1 at 2.94, 2 at 2.95 and 1 at 3.00 Å) and 2 Rh at 2.95 Å", "Si1": "6 Rh (4 at 2.36 and 2 at 2.46 Å) and 4 Mg at 3.15 Å [2 more Mg at 3.31 Å]", "Si2": "5 Rh (1 at 2.32, 2 at 2.42 and 2 at 2.49 Å), 2 Si at 2.75 Å and 4 Mg (2 at 2.92 and 2 at 3.15 Å)"}, "lowest_mixture_of_other_formulas": [{"formula": "MgRhSi", "space_group": "Pnma", "share_of_atoms": 0.444, "formation_energy_eV_per_atom": -0.745, "structure_is_from": "OQMD"}, {"formula": "MgRh6Si4", "space_group": "P-6m2", "share_of_atoms": 0.407, "formation_energy_eV_per_atom": -0.847, "structure_is_from": "Alexandria"}, {"formula": "MgRh2Si", "space_group": "Fm-3m", "share_of_atoms": 0.148, "formation_energy_eV_per_atom": -0.799, "structure_is_from": "the Materials Project"}], "energy_above_that_mixture_meV_per_atom": 42}, "structure": {"cell": {"a": 5.505, "b": 13.565, "c": 7.048}, "sites": [["Mg", "8f", 0, 0.1057, 0.4231], ["Rh", "8e", 0.25, 0.4445, 0.25], ["Rh", "8f", 0, 0.1805, 0.0311], ["Si", "4a", 0, 0, 0], ["Si", "8e", 0.25, 0.2731, 0.25]], "relaxed_in": "r²SCAN", "before_relaxation": {"source": "a calculated one from the Alexandria database", "space_group": "Cmce", "cell": {"a": 5.582, "b": 13.639, "c": 7.069}, "sites": [["Mg", "8f", 0, 0.1062, 0.4244], ["Rh", "8e", 0.25, 0.446, 0.25], ["Rh", "8f", 0, 0.18, 0.0327], ["Si", "4a", 0, 0, 0], ["Si", "8e", 0.25, 0.2738, 0.25]]}}, "notes_on_the_results": {"notes": ["The relaxed crystal is itself among the listed phases, one from Alexandria.", "No lower state came from starting with parallel spins."]}, "run_times": {"relaxation_and_ground_state": ["The learned potential PET-MAD, first guess at the structure, which DFT may not use (18 atoms): 9 s on 4 vCPUs (Intel Xeon).", "r²SCAN single point, 2 runs (18 atoms): 14 s (120 k-points, light settings) and 24 s (48 k-points, spin-polarised) on 4 vCPUs (AMD EPYC).", "r²SCAN single point, 3 runs (18 atoms): from 8 s (120 k-points, spin-polarised, light settings) to 16 s (360 k-points) on 16 vCPUs (AMD EPYC), summing to 33 s.", "r²SCAN relaxation (18 atoms, 160 k-points, 6 steps): 17 s on 16 vCPUs (AMD EPYC).", "r²SCAN single point with band energies (18 atoms, 160 k-points, bands at 166 k-points): 12 s on 16 vCPUs (AMD EPYC).", "Together these used 20 vCPU-minutes."]}}